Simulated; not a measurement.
{"formula": "MgZn2N2", "space_group": "P-3m1", "property": "point defect", "of": {"defect": "N vacancy"}, "method": {"name": "DD-RSH-CAM supercell at one k-point, with the atoms held where r²SCAN left them after a search in PBEsol, and corrected for its size", "program": "VASP 6.6.1, with our DFT code for the band gap and the permittivities, and pydefect 0.10.1 for the correction", "known_error": "Seven anion vacancies' levels were 0.2 eV from measured ones on average."}, "notes": ["Charges from +3 to +1 were calculated, in a supercell of 90 atoms whose images lie 9.9 Å apart. There, at one mean-value k-point, away from Γ, VASP relaxed five defect structures with PBEsol, and then, with r²SCAN, the best at each charge that the defect held. A relaxation stops, often at its first step in the second functional, once it is predicted to gain under 4 meV more in the first or 8 meV in the second, and that gain is counted. One that runs out of steps may have up to 50 meV left. The size correction (after Kumagai and Oba) uses a static permittivity of 18 to 59 by axis.", "A shallow level's depth isn't the hybrid's own, since the model takes its mass and permittivity from the study in r²SCAN."], "caution": "Some of these results are doubtful; see the notes after them.", "structure": {"cell": {"a": 3.309, "c": 5.73}, "sites": [["Mg", "1a", 0, 0, 0], ["Zn", "2d", "1/3", "2/3", 0.3476], ["N", "2d", "1/3", "2/3", 0.7665]], "relaxed_in": "r²SCAN", "starting_structure": "a calculated one from the Alexandria database"}, "values": {"host_band_gap_eV": 1.62, "stable_charges": [1, 0], "further_charges_may_be_stable": true, "transition_levels": [{"charges": "+1/0", "above_valence_band_eV": 1.62, "below_conduction_band_eV": 0.0, "kind": "shallow donor"}]}, "ground_state": {"method": "r²SCAN", "program": "our DFT code", "energy_above_hull_meV_per_atom": 30, "magnetic_order": "none"}, "notes_on_the_results": {"notes": ["VASP then ran DD-RSH-CAM on one of the defect's structures and on the perfect cell, with the atoms held. Those are the states that were stable in r²SCAN or might become so, and the hybrid hasn't tested any other charge. The valence-band top is the perfect cell's highest level, moved by r²SCAN's step from its k-point to the true top, and the gap of 1.6 eV is DD-RSH-CAM's by our DFT code. DD-RSH-CAM's share of exact exchange falls from 100% at short range to 14% at long range, which is the inverse of the crystal's electronic permittivity, and is half way between at 0.3 Å.", "As the Fermi level rises through the gap, the defect's charge goes from +1 to 0. (+1/0) is shallow: no supercell had that charge, and a hydrogen-like model with a calculated band mass of 0.13 free-electron masses binds it by under 0.01 eV. No negative state was found to be stable in the gap.", "Counting from the valence-band top, the study from r²SCAN's energies, in HSE06's gap of 1.5 eV, has (+1/0) shallow, under 0.01 eV from the conduction-band bottom by a hydrogen-like model.", "At a charge of +1, its 4 nearest Zn (at first 2.02 to 2.40 Å away) move about 0.1 Å inwards, and its 3 nearest Mg (at first 2.33 Å away) move about 0.2 Å outwards.", "No run was made at a charge of 0, so a deeper state there isn't ruled out. No run was made at a negative charge, since the search stops where PBEsol shows no level of the defect's own for more electrons, so such a state isn't ruled out.", "The remaining notes are on the crystal's structure and ground state.", "At its size, the gap in r²SCAN is typically 20 to 40% too narrow, by our tests, and can be under half the real one."]}, "run_times": {"this_property": ["Our DFT code, r²SCAN DFPT permittivity and Born charges with their ground state (5 atoms, 847 k-points, further k-points of its own for the field's response): 12 s on 16 vCPUs (AMD EPYC).", "Our DFT code, RPA@r²SCAN dielectric matrix at one q-point with its ground state (5 atoms, 9 k-points, 488 empty bands, 150 eV screening cutoff): 7 s on 4 vCPUs (Intel Xeon).", "Our DFT code, DD-RSH-CAM single point (5 atoms, 320 k-points): 13 s on 16 vCPUs (Intel Xeon).", "Our DFT code, r²SCAN single point (5 atoms, 196 k-points): 4 s on 4 vCPUs (AMD EPYC).", "Our DFT code, HSE06 single point (5 atoms, 320 k-points): 12 s on 16 vCPUs (AMD EPYC).", "Our DFT code, r²SCAN single point with band energies (5 atoms, 375 k-points, bands at 4 k-points): 5 s on 4 vCPUs (AMD EPYC).", "Our DFT code, r²SCAN DFPT Γ-point phonons, permittivity and Born charges with their ground state (5 atoms, 847 k-points, further k-points of its own for the field's response): 34 s on 4 vCPUs (Intel Xeon 6975P-C).", "pydefect, finite-size charge corrections, 7 runs: 3 s each on 4 vCPUs (AMD EPYC), summing to 21 s.", "Its runs, timed or not, include those on the perfect crystal, and the semilocal search for the defect's structures."]}}